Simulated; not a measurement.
{"formula": "InGaO3", "space_group": "P6_3/mmc", "property": "Seebeck coefficient against doping and temperature", "of": {"carriers": "holes"}, "method": {"name": "Boltzmann equation at a constant relaxation time, on r²SCAN's bands with spin–orbit coupling", "program": "The DFT code and BoltzTraP2 26.3.1", "known_error": "In our only tests with gaps over 1 eV in r²SCAN, on three oxides and TiCoSb, whose gaps reach 2.2 eV, it fell short of all 14 measured coefficients, typically by a third. Our checks add no k-points between the lines that a note describes, so a value can occasionally be off by several times what they show, above all where many bands cross near an edge, as in a supercell."}, "notes": ["Each mass is that of one parabolic band with as many holes and the same conductivity or Seebeck coefficient.", "The values without an axis are for grains of all orientations side by side.", "While one sign of carrier conducts, the coefficient depends on how the relaxation time changes with energy, and not on its length. The second set of values has scattering in proportion to the density of states, which in doped crystals missed measurements by more, nearly always falling short, and sometimes had the wrong sign.", "Doping only moves the Fermi level in the static crystal's bands, which is crude at 10²¹ per cm³. Phonon drag and polarons are left out, and whether the crystal can be so doped or so heated isn't calculated.", "The remaining notes are on the crystal's structure and ground state.", "The gap of an oxide of Zn, Cd, In or tetravalent Sn in r²SCAN is often half the real one."], "caution": "Some of these results are doubtful; see the notes after them.", "values": {"net_doping_per_cm3": [1e+18, 1e+19, 1e+20, 1e+21], "seebeck_coefficient_microvolt_per_K": {"300 K": [755, 557, 361, 183], "600 K": [861, 663, 465, 272], "900 K": [907, 708, 510, 313]}, "seebeck_coefficient_with_scattering_by_density_of_states_microvolt_per_K": {"300 K": [681, 482, 287, null], "600 K": [795, 597, 399, 211], "900 K": [857, 659, 461, 267]}, "seebeck_coefficient_by_axis_microvolt_per_K": {"a": {"300 K": [754, 556, 361, 185], "600 K": [871, 673, 475, 283], "900 K": [919, 720, 522, 325]}, "c": {"300 K": [756, 558, 361, null], "600 K": [853, 655, 457, null], "900 K": [null, null, null, null]}}, "conductivity_over_relaxation_time_1e18_per_ohm_m_s": {"300 K": [0.011, 0.11, 1.0, 9.3], "600 K": [0.0082, 0.082, 0.81, 7.9], "900 K": [0.0069, 0.069, 0.69, 6.8]}, "conductivity_over_relaxation_time_by_axis_1e18_per_ohm_m_s": {"a": {"300 K": [0.0067, 0.067, 0.66, 5.8], "600 K": [0.0054, 0.054, 0.53, 5.2], "900 K": [0.0048, 0.048, 0.48, 4.7]}, "c": {"300 K": [0.018, 0.18, 1.8, 16], "600 K": [0.014, 0.14, 1.4, null], "900 K": [null, null, null, null]}}, "fermi_level_below_the_valence_band_top_eV": {"300 K": [-0.16, -0.1, -0.04, 0.03], "600 K": [-0.39, -0.27, -0.15, -0.03], "900 K": [-0.64, -0.46, -0.28, -0.1]}, "conductivity_mass_in_electron_masses": {"300 K": [2.7, 2.7, 2.7, 3.0], "600 K": [3.4, 3.4, 3.5, 3.6], "900 K": [4.1, 4.1, 4.1, 4.1]}, "seebeck_mass_in_electron_masses": {"300 K": [7.6, 7.6, 7.7, 8.3], "600 K": [8.6, 8.6, 8.6, 8.8], "900 K": [8.2, 8.2, 8.2, 8.1]}, "highest_power_factor_over_relaxation_time_1e10_W_per_m_K2_s": {"300 K": 31, "600 K": 58, "900 K": 67}, "doping_at_that_power_factor_per_cm3": {"300 K": 1e+21, "600 K": 1e+21, "900 K": 1e+21}, "seebeck_coefficient_at_that_power_factor_microvolt_per_K": {"300 K": 183, "600 K": 272, "900 K": 313}, "gap_of_these_bands_eV": 2.22}, "structure": {"cell": {"a": 3.321, "c": 12.046}, "sites": [["In", "2a", 0, 0, 0], ["Ga", "2c", "1/3", "2/3", 0.25], ["O", "2b", 0, 0, 0.25], ["O", "4f", "1/3", "2/3", 0.0875]], "relaxed_in": "r²SCAN", "starting_structure": "a measured one from the Crystallography Open Database"}, "ground_state": {"method": "r²SCAN", "program": "dft", "energy_above_hull_meV_per_atom": 0, "magnetic_order": "none"}, "notes_on_the_results": {"notes": ["The bands have a gap of 2.22 eV, against a gap of 2.22 eV without spin–orbit coupling.", "The sums count the calculated bands' states within 1.2 eV of the band edges, with BoltzTraP2's limit on the Fermi function's argument (fd._FD_XMAX) set to 60. For the second set, our script finds the mean squared velocity at each energy in bins of 0.005 meV, on up to eight randomly shifted k-meshes.", "BoltzTraP2 interpolated the bands from 231 k-points that symmetry leaves distinct, and misses further points near the edges by about 3 meV. The crystal's lattice planes lie up to 12.0 Å apart, so each k-point near a band edge was put on a line of 12 across the zone, at right angles to those planes. As a check, the sums were repeated with lines of half as many, and with a Fourier series that is smoother from one line to the next, each time with other random shifts. That changes the given tables of Seebeck coefficients and conductivities by 5% or less, with a coefficient's size taken as at least 86 μV/K and at most 500. Any that it changes by over 5%, or doesn't give, is null, as is an axis's coefficient wherever its conductivity is. So is any mass or power factor that rests on one, or itself changes by over 10%, or whose best doping isn't settled.", "The highest power factor is sought among the dopings of 10¹⁷ to 10²¹ per cm³ that give the coefficient the carriers' own sign, and leave the Fermi level within 0.5 eV of the gap. At 300, 600 and 900 K it is still rising at one of those limits."]}, "run_times": {"this_property": ["r²SCAN+SOC single point with band energies, 2 runs (10 atoms, 98 k-points): 16 s (bands at 32 k-points) and 32 s (bands at 74 k-points) on 16 vCPUs (Intel Xeon).", "r²SCAN+SOC single point with band energies, 2 runs (10 atoms, 98 k-points): 42 s (bands at 13 k-points) and 2.9 min (bands at 158 k-points) on 4 vCPUs (Intel Xeon).", "BoltzTraP2, band interpolation and Boltzmann transport, 3 runs (10 atoms, 12 bands): from 27 s to 29 s (both of those: 231 irreducible k-points) on 4 vCPUs (Intel Xeon), summing to 83 s.", "Together these used 33 vCPU-minutes."]}}